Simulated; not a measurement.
{"formula": "Cs2NaNpCl6", "space_group": "I4/m", "property": "relaxed structure and formation energy", "method": {"name": "r²SCAN+rVV10", "program": "dft", "known_error": "On compounds of Pa to Cm in our tests, with or without rVV10, it missed over 50 measured formation enthalpies by 0.07 to 0.08 eV per atom and 147 volumes by 2.2% on average."}, "notes": ["A learned potential took the relaxation's first steps, and DFT finished it. No distortion of lower symmetry was looked for, except any that an order of spins or orbitals brings, so the crystal may be unstable against one.", "The values with spin–orbit coupling rest on a further run, with no atom moved and the spins started along c. All the others leave it out. With Pa to Cm we haven't tested the coupling's effect on the formation energy against measurement, and it can differ much between functionals and between programs.", "The hull is built from a list of measured and predicted phases of these elements, in the same method. Most of those were relaxed by a learned potential and then loosely by DFT, which in a few left the potential's cell as it was.", "In our tests the cohesive energies of Th to Cm missed by up to 1 eV per atom.", "A label such as Cl1 counts that element's sites, in the structure's order.", "The formation energy is relative to bcc Cs, bcc Na, α-Np and Cl₂ molecules.", "A partly filled 5f shell has several states in r²SCAN, and a calculation can end in one that is up to 0.1 eV per atom above the lowest, with another gap and another ranking of the magnetic orders.", "The moments on neptunium are the spins alone, without the orbital moment, which opposes the spin and is usually as large or larger. The real moments on neptunium, and their order, may be quite different, or they may vanish.", "Neptunium has no stable isotope, so this crystal is radioactive.", "With spin–orbit coupling a gap in r²SCAN+rVV10 is usually too narrow, so it needn't be nearer the real one than the gap without.", "r²SCAN+rVV10 can choose the wrong magnetic order, or give one to a crystal that really has none."], "caution": "Some of these results are doubtful; see the notes after them.", "values": {"formation_energy_eV_per_atom": -2.408, "energy_above_hull_meV_per_atom": 3, "cohesive_energy_eV_per_atom": 3.96, "band_gap_eV": 1.85, "gap_is_direct": false, "least_direct_gap_eV": 1.86, "density_g_per_cm3": 3.88, "volume_Å3_per_atom": 31.6, "magnetic_order": "ferromagnetic", "kind_of_order_is_decided_in_this_method": false, "net_moment_μB_per_formula_unit": 4.0, "formation_energy_with_spin_orbit_eV_per_atom": -2.385, "band_gap_with_spin_orbit_eV": 1.71, "dimensions_of_bonding": 3, "is_polar": false, "nearest_neighbours_Å": {"Na–Cl": 2.71, "Np–Cl": 2.72, "Cs–Cl": 3.6}, "neighbours": {"Cs": "12 Cl (4 at 3.60, 4 at 3.81 and 4 at 4.07 Å) [CsCl₁₂ cuboctahedron]", "Na": "6 Cl (4 at 2.71 and 2 at 2.73 Å) [NaCl₆ octahedron]", "Np": "6 Cl at 2.72 Å [NpCl₆ octahedron]", "Cl1": "1 Np at 2.72 Å, 1 Na at 2.73 Å and 4 Cs at 3.81 Å", "Cl2": "1 Na at 2.71 Å, 1 Np at 2.72 Å and 4 Cs (2 at 3.60 and 2 at 4.07 Å)"}, "lowest_mixture_of_other_formulas": [{"formula": "Cs2NpCl5", "space_group": "Pnma", "share_of_atoms": 0.8, "formation_energy_eV_per_atom": -2.477, "structure_is_by_analogy": true}, {"formula": "NaCl", "space_group": "Fm-3m", "share_of_atoms": 0.2, "formation_energy_eV_per_atom": -2.147, "structure_is_from": "the Materials Project"}], "energy_above_that_mixture_meV_per_atom": 3}, "measured": ["Measured on Cs2NaNpCl6 (Fm-3m): formation enthalpy -2217.2 kJ/mol (298.15 K)."], "structure": {"cell": {"a": 7.614, "c": 10.902}, "sites": [["Cs", "4d", 0, 0.5, 0.25], ["Na", "2a", 0, 0, 0], ["Np", "2b", 0, 0, 0.5], ["Cl", "4e", 0, 0, 0.2502], ["Cl", "8h", 0.2182, 0.2806, 0]], "relaxed_in": "r²SCAN+rVV10", "before_relaxation": {"source": "a calculated one from the Open Quantum Materials Database", "space_group": "I4/m", "cell": {"a": 7.637, "c": 11.156}, "sites": [["Cs", "4d", 0, 0.5, 0.25], ["Na", "2a", 0, 0, 0], ["Np", "2b", 0, 0, 0.5], ["Cl", "4e", 0, 0, 0.2548], ["Cl", "8h", 0.2058, 0.2995, 0]]}}, "notes_on_the_results": {"notes": ["Through its 6 Cl, Na shares corners with 6 Np. Through its 6 Cl, Np shares corners with 6 Na. That count leaves out Cs.", "Another structure of this formula, one built by analogy with a form of Cs₂NaUCl₆, in space group Fm-3m, lies 9 meV per atom above the crystal.", "The magnetic order is undecided, since the lowest states are too close to rank with confidence.", "A distortion to a lower symmetry strains the crystal by up to 0.9% and shifts atoms by up to 0.06 Å, which is averaged out in the structure that is given.", "The band gap is indirect, from Γ to the zone-boundary point k = (0.5, 0, 0.5). Both edges of the gap belong to the majority spin. The least direct gap within one spin lies at Γ. r²SCAN puts the filled 5f levels of neptunium too high and the empty ones too low, so the real gap may be much wider than r²SCAN's, as it was by 1.5 to 2 eV in our tests of three dioxides. Here k is in the reciprocal axes of the conventional cell."]}, "run_times": {"relaxation_and_ground_state": ["The learned potential PET-OMat, first guess at the structure, which DFT may not use (10 atoms): 8 s on 4 vCPUs (Intel Xeon).", "r²SCAN+rVV10 single point, 2 runs (10 atoms, spin-polarised): 35 s (4×4×4 k-mesh, light settings) and 39 s (3×3×3 k-mesh) on 4 vCPUs (Intel Xeon).", "r²SCAN+rVV10 single point, 9 runs (spin-polarised): from 19 s (20 atoms, 32 k-points, light settings) to 3.0 min (20 atoms, 75 k-points) on 16 vCPUs, summing to 11 min.", "r²SCAN+rVV10 relaxation, 2 runs (spin-polarised, 9 steps): 2.3 min (10 atoms, 4×4×4 k-mesh) and 20 min (20 atoms, 18 k-points) on 16 vCPUs (Intel Xeon).", "r²SCAN+rVV10 relaxation, with its SCF unconverged (20 atoms, 18 k-points, spin-polarised): 3.5 min on 16 vCPUs (Intel Xeon).", "r²SCAN+rVV10 single point with band energies, 3 runs (10 atoms, spin-polarised): from 34 s (3×3×3 k-mesh, bands at 15 k-points) to 1.7 min (5×5×5 k-mesh, bands at 155 k-points) on 16 vCPUs (Intel Xeon), summing to 3.4 min.", "r²SCAN+rVV10+SOC single point with band energies, 2 runs (10 atoms, 3×3×3 k-mesh): 11 min (bands at 15 k-points) and 21 min (with a search for the band edges over many further k-points) on 16 vCPUs (Intel Xeon).", "Together these used 19 vCPU-hours."]}}